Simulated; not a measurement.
{"formula": "MgCoGe2O6", "space_group": "P2_1/c", "property": "effective masses", "method": {"name": "r²SCAN+U without spin–orbit coupling or phonons, as the bare bands' conductivity masses, averaged over each edge's carriers at 300 K", "program": "The DFT code and BoltzTraP2 26.3.1"}, "notes": ["A carrier's mass is the harmonic mean over directions.", "The distance to the next band is the least at one k-point, among the states within 0.1 eV of the edge.", "The moments are held in their order, which a real crystal may have lost at 300 K. Another order, even of nearly the same energy, can halve or double a heavy mass.", "Values are capped at 50 mₑ. A heavier mass is only rough, and the interpolation's noise can make it far too light.", "These masses can depend strongly on the U, and with the same U two codes differed by a quarter in one of our tests. Real carriers in such a crystal may hop as small polarons, which are left out.", "Coordinates of k are in the reciprocal axes of the conventional cell.", "The remaining notes are on the crystal's structure and ground state.", "In our tests on oxides, the gap in r²SCAN with a U missed measured ones by 0.5 eV on average, and was about as often too wide as too narrow.", "r²SCAN+U can choose the wrong magnetic order, or give one to a crystal that really has none."], "caution": "Some of these results are doubtful; see the notes after them.", "values": {"electron_mass_mₑ": 0.39, "electron_masses_by_direction_mₑ": {"at 5° from c": 0.36, "at 5° from the normal to the bc plane": 0.39, "along b": 0.4}, "electron_density_of_states_mass_mₑ": 0.38, "effective_density_of_conduction_states_at_300_K_per_cm3": 5.8e+18, "conduction_bottom_at": "Γ", "distance_to_the_next_conduction_band_of_its_spin_eV": 0.97, "hole_mass_mₑ": 15, "hole_masses_by_direction_mₑ": {"at 3° from c": 7.2, "along b": 18, "at 3° from the normal to the bc plane": "over 50"}, "hole_density_of_states_mass_mₑ": 8.1, "effective_density_of_valence_states_at_300_K_per_cm3": 5.8e+20, "valence_top_at": "zone-boundary point k = (0.5, 0.5, 0)", "distance_to_the_next_valence_band_of_its_spin_eV": 0.04}, "structure": {"cell": {"a": 9.747, "b": 8.964, "c": 5.368, "beta": 103.83}, "sites": [["Mg", "4e", 0.2427, 0.009, 0.4453], ["Co", "4e", 0.2458, 0.656, 0.4525], ["Ge", "4e", 0.0576, 0.1612, 0.8339], ["Ge", "4e", 0.4576, 0.1566, 0.2536], ["O", "4e", 0.1126, 0.1775, 0.1789], ["O", "4e", 0.1267, 0.6611, 0.7391], ["O", "4e", 0.1395, 0.0135, 0.7278], ["O", "4e", 0.3591, 0.6595, 0.1699], ["O", "4e", 0.3737, 0.5125, 0.6996], ["O", "4e", 0.3852, 0.2078, 0.519]], "relaxed_in": "r²SCAN+U (U = 2.3 eV on Co)", "starting_structure": "a calculated one from the Materials Project"}, "ground_state": {"method": "r²SCAN+U", "program": "dft", "energy_above_hull_meV_per_atom": 17, "magnetic_order": "antiferromagnetic"}, "notes_on_the_results": {"notes": ["Holes, whose edge lies at the zone-boundary point k = (0.5, 0.5, 0): 7.15 mₑ at 3° from c, 17.7 along b and 100 at 3° from the normal to the bc plane, with a harmonic mean of 14.5. Their density-of-states mass, with all bands and valleys, is 8.09 mₑ. At the edge's own wavevector, the next band of its spin lies 0.21 eV lower. Among the states within 0.1 eV of the edge, that vertical distance falls to about 0.04 eV.", "The remaining notes are on the crystal's structure and ground state.", "Another structure of this formula, one from the Materials Project in space group C2/c, lies 9 meV per atom below the crystal."], "on_the_method": {"known_error": "We have no test on magnets or on bands as narrow as its holes', whose masses depend strongly on the functional and the U, and whose real carriers often hop as small polarons."}}, "run_times": {"this_property": ["r²SCAN+U single point with band energies, 6 runs (40 atoms, 84 k-points, spin-polarised): from 93 s (bands at 115 k-points) to 12 min (bands at 320 k-points) on 16 vCPUs, summing to 36 min.", "BoltzTraP2, band interpolation and Boltzmann transport (40 atoms, 14 bands, 263 irreducible k-points): 16 s on 4 vCPUs (AMD EPYC).", "Together these used 9.5 vCPU-hours."]}}